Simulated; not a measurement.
{"formula": "FeAs2", "space_group": "Pnnm", "property": "point defect", "of": {"defect": "Te on As's site"}, "method": {"name": "r²SCAN supercell at one k-point, searched from several starting structures in PBEsol, corrected for its size, and set against HSE06's band edges", "program": "VASP 6.6.1, with our DFT code for the band edges and the permittivity, and pydefect 0.10.1 for the correction"}, "notes": ["Charges from +1 to −1 were calculated, in a supercell of 48 atoms whose images lie 9.8 Å apart. There, at one mean-value k-point, away from Γ, VASP relaxed eleven defect structures with PBEsol, and then, with r²SCAN, the best at each charge that the defect held. A relaxation stops, often at its first step in the second functional, once it is predicted to gain under 4 meV more in the first or 8 meV in the second, and that gain is counted. One that runs out of steps may have up to 50 meV left. The size correction (after Kumagai and Oba) uses a static permittivity of 31 to 42 by axis.", "Only the nearest neighbours are listed, so longer bonds may be left out. HSE06 may make the gap of a non-magnetic compound of Fe far too wide, as it does pyrite's by over 1 eV, so levels may lie nearer one edge or both than is given. The edges' error also passes into the formation energies of charged states, and of those with a shallow or localised carrier."], "caution": "Some of these results are doubtful; see the notes after them.", "values": {"host_band_gap_eV": 1.31, "stable_charges": null, "transition_levels": [{"charges": "+1/0", "above_valence_band_eV": null, "below_conduction_band_eV": null}], "formation_energy_with_fermi_level_at_valence_band_top_eV": {"+1": -0.13, "0": null}, "formation_energy_with_fermi_level_in_mid_gap_eV": 0.52, "growth_for_these_energies": {"favours_the_defect": "most", "chemical_potentials_from_elements_at_0_K_eV": {"Te": -0.02, "As": -0.08}, "in_equilibrium_with": ["solid FeAsTe from the Materials Project"]}}, "structure": {"cell": {"a": 5.25, "b": 5.966, "c": 2.873}, "sites": [["Fe", "2a", 0, 0, 0], ["As", "4g", 0.1787, 0.363, 0]], "relaxed_in": "r²SCAN", "starting_structure": "a measured one from the Crystallography Open Database"}, "ground_state": {"method": "r²SCAN", "program": "our DFT code", "energy_above_hull_meV_per_atom": 0, "magnetic_order": "none"}, "notes_on_the_results": {"notes": ["Aligned by the mean electrostatic potential, HSE06's valence-band top lies 0.37 eV below r²SCAN's, and its conduction-band bottom 0.46 eV above r²SCAN's, whose gap is 0.48 eV with the supercell's settings. Unless it is said below, a deep level stays put while those edges move, so its depth changes by that edge's shift.", "The level (+1/0) isn't settled: at a charge of 0, not every starting structure settled in the search for a distortion that traps its electron.", "At a charge of +1, it has 3 Fe at 2.44 Å and 3 As at 2.61 to 2.93 Å, where As had 3 Fe at 2.36 Å and 3 As at 2.49 to 2.87 Å. At a charge of −1, it has 3 Fe at 2.47 Å and 3 As at 2.64 to 2.96 Å, where As had 3 Fe at 2.36 Å and 3 As at 2.49 to 2.87 Å.", "This method has missed carriers that trap themselves on low-spin Co in its oxides, so it may miss one on Fe here, and a level near a band edge may in truth be deeper. Not every starting structure settled in the search for a distortion that traps an electron at a charge of +1, so a lower state at a charge of 0 may have been missed.", "These further numbers aren't settled. A state at a charge of 0 isn't counted, since a carrier might trap itself more deeply. If it is counted, then by r²SCAN's own states, at +1, 0 and −1, (+1/0) lies 0.64 eV above the valence-band top. The formation energy in mid-gap is then 0.50 eV, under the conditions of growth that favour the defect most.", "At a charge of −1, but for the move of the conduction-band bottom to HSE06's, electrons are bound hardly more deeply than in the perfect crystal, if at all, and may lie on the host. So that charge isn't counted. Whether a charge more negative than 0 is stable isn't known, since that turns on an energy that this method can't give.", "These numbers aren't settled, and are only for information. The charges that came out stable are +1 and −1. With the Fermi level at the valence-band top, the formation energy came out at 1.16 eV or less at a charge of 0 and 1.89 eV at −1. A bound isn't a run's energy, but that of the next charge with a weakly bound carrier added. Counted from the valence-band top, the runs put the level (+1/−1) at 1.01 eV.", "With the Fermi level less than 0.13 eV above the valence-band top its energy is below zero, so it would form until it had pushed the Fermi level back.", "The remaining notes are on the crystal's structure and ground state.", "At its size, the gap in r²SCAN is typically 20 to 40% too narrow, by our tests, and can be under half the real one."], "on_the_method": {"known_error": "Twenty donors' levels were 0.15 eV from measured ones on average, but the seven deeper than 0.1 eV were 0.4 off and the worst 1.4; formation energies were 0.5 eV off for Schottky and Frenkel pairs, nearly all in halides, and a like calculation of neutral oxygen vacancies was 0.8 eV off."}}, "run_times": {"this_property": ["Our DFT code, r²SCAN single point (6 atoms, 108 k-points): 5 s on 4 vCPUs (AMD EPYC).", "Our DFT code, HSE06 single point with band energies (6 atoms, 250 k-points, bands at 5 k-points): 1.9 min on 16 vCPUs (AMD EPYC).", "Our DFT code, r²SCAN single point with band energies (6 atoms, 250 k-points, bands at 4 k-points): 8 s on 4 vCPUs (AMD EPYC).", "Our DFT code, r²SCAN DFPT Γ-point phonons, permittivity and Born charges with their ground state (6 atoms, 440 k-points, further k-points of its own for the field's response): 33 s on 16 vCPUs (AMD EPYC).", "pydefect, finite-size charge corrections, 13 runs: 2 to 3 s each on 4 vCPUs, summing to 29 s.", "Its runs, timed or not, include those on the perfect crystal, and any on an element, but not those behind its hull of competing phases."]}}